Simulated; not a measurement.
{"fragment": "CoH(PF3)4", "formula": "CoP4HF12", "face": "CoAl(110)", "about": "Part of a network of reactions for the thermal atomic layer deposition of CoAl on itself. The slab was cut from the crystal at rev-vdW-DF2's lattice (a = 2.839 Å), and is 6.2 Å thick, with its lowest 50% of atoms held and Al and Co outermost. It's the face that NiAl and RhAl have lowest in rev-vdW-DF2, and its surface energy is 5% above that of CoAl's own lowest, (210), at the middle of the film's range of chemical potentials. In rev-vdW-DF2's tests of this slab with Cl, CO and an adatom, a finer k-mesh than the energies' moved an energy of adsorption by up to 0.02 eV (0.8%), a wider cell (where the site was the same) by 0.006 eV (0.3%), and more held layers by 0.04 eV (1.9%), where the percentages are of those energies' mean size. The clean slab has no moment in rev-vdW-DF2, but r²SCAN+rVV10 has a magnetic state that is 41 meV an atom lower, which isn't used.", "method": "Plane-wave PAW DFT. rev-vdW-DF2 made the structures and vibrations, from starts that learned potentials proposed, and r²SCAN+rVV10, optB88-vdW and RPBE are single points on those structures. optB88-vdW is close kin to rev-vdW-DF2, so their agreement shows little, and RPBE has no dispersion, so it binds large fragments too weakly. A star marks what is adsorbed. Each fragment is alone in its cell on a clean face, where a film that grows is crowded and rough. Energies are electronic, with no zero-point energy unless they say so. The slab is Al56Co56, with its lowest 56 atoms held, in a cell of 1.60 nm² by 27.5 Å, with a dipole correction. Its k-mesh is 2×2 shifted for structures and 2×2 shifted for energies, which are extrapolated from a Gaussian smearing of 0.2 eV. Each energy had a search for lower electronic states. rev-vdW-DF2's also tested for a magnet, and the other methods have spin only where it found one. Free molecules and solids were relaxed in rev-vdW-DF2 too, in cells and meshes of their own, and each method has one cutoff for them and the slab. Atoms count as bonded within 1.22 times the sum of their covalent radii plus 0.1 Å, and hollows of different stacking aren't told apart. Wavenumbers are with the slab held still, so by the reduced mass the stretch of a bond to one of its atoms is too low, by up to about half where that atom is much the lighter.", "search": "The learned potential PET-MAD relaxed 112 starts, which were made by bringing the free molecule down onto the face, so a form that lies behind a barrier isn't among them. It then tried 96 changes to the lowest. Another learned potential relaxed 144 more starts. DFT relaxed 4 of the proposed structures. Its metal stayed off the slab. ", "known_errors": ["Against 9 binding energies of H, O and small molecules on Ru, Rh and Ir, derived from measurements, the mean absolute error was 0.33 eV (29% of the mean size) in rev-vdW-DF2, 0.49 (43%) in r²SCAN+rVV10, 0.33 (29%) in optB88-vdW and 0.29 (25%) in RPBE. In rev-vdW-DF2, all of them were too strong. RPBE's error is mostly that of NH₃ and two alkanes, which it binds too weakly or not at all. In rev-vdW-DF2, 7 differences between them of over 0.2 eV (0.61 on average) were 25% off, and 100% had the right sign. So rev-vdW-DF2 missed our pass mark (0.2 eV and 25%, with differences under 50% off and 85% right in sign). Trends between faces are barely tested. No measured case had a halogen, a precursor or a large ligand, or was on Mo or a compound.", "In all 26 whole reactions that were checked against tabulated enthalpies (of metal halides, carbonyls and RuO₄), all four methods put the way from the gaseous precursor to the film too far uphill, by a mean 1.6 to 1.9 eV a molecule (47% to 57% of the mean size). Their spread doesn't show this error, and how it's shared among the steps is unknown.", "A random 75 early fragments were searched again, about three times as hard and from another seed. In rev-vdW-DF2 that found a state over 0.1 eV lower (3% of a mean formation energy) in 6 of them, by at most 0.8 eV. The larger ones among them had had about 50 to 65 starts on PET-MAD, where later ones have 112."], "adsorption_energy_eV": {"reaction": "CoH(PF3)4(g) → CoH(PF3)4*", "rev-vdW-DF2": -0.54, "r²SCAN+rVV10": -0.62, "optB88-vdW": -0.72, "RPBE": 0.27, "range": "0.99 eV, 184% of their mean size (0.18 eV without RPBE)", "signs": "differ, but only by RPBE's"}, "formation_energy_eV": {"reaction": "Co(solid) + 12 HF(g) + 4 PH3(g) → CoH(PF3)4* + 11.5 H2(g)", "rev-vdW-DF2": -8.23, "r²SCAN+rVV10": -9.05, "optB88-vdW": -8.93, "RPBE": -5.22, "range": "3.83 eV, 49% of their mean size (0.82 eV without RPBE)", "signs": "agree"}, "desorption": {"about": "Whole, by detailed balance with an ideal gas, assuming that every collision sticks with no barrier, on 15 sites a nm². It may react sooner. The adsorbate's atoms vibrate harmonically on a rigid slab, with imaginary modes and those under 50 cm⁻¹ raised to that, which understates the entropy of what is loosely bound.", "°C": [200, 300, 400], "rev-vdW-DF2_zero_point_change_on_adsorbing_eV": 0.0, "free_energy_of_adsorption_at_10_Pa_eV": {"rev-vdW-DF2": [0.84, 1.11, 1.38], "r²SCAN+rVV10": [0.75, 1.03, 1.3], "optB88-vdW": [0.65, 0.92, 1.19]}, "log10_rate_constant_per_s": {"rev-vdW-DF2": [12.5, 13.3, 13.9], "r²SCAN+rVV10": [11.6, 12.6, 13.2], "optB88-vdW": [10.5, 11.7, 12.5], "range": [2.0, 1.6, 1.4]}, "unbound_at_this_structure_or_too_weakly_bound_for_a_rate_in": ["RPBE"]}, "in_rev-vdW-DF2": {"bonded": "no bond to the slab", "bonds_to_the_slab_Å": "none, and the nearest contact is 3.14 Å", "own_bonds_Å": {"Co1–P3": 2.06, "F2–P3": 1.58, "P3–F4": 1.58, "P3–F5": 1.58, "Co1–P7": 2.08, "F6–P7": 1.57, "P7–F8": 1.57, "P7–F9": 1.57, "Co1–P11": 2.06, "F10–P11": 1.58, "P11–F12": 1.58, "P11–F13": 1.58, "Co1–P15": 2.06, "F14–P15": 1.58, "P15–F16": 1.58, "P15–F17": 1.58, "Co1–H18": 1.51}, "bader_charge_e": -0.16, "bader_charges_e": {"Co1": 0.01, "F2": -0.79, "P3": 2.38, "F4": -0.81, "F5": -0.81, "F6": -0.79, "P7": 2.41, "F8": -0.79, "F9": -0.79, "F10": -0.81, "P11": 2.38, "F12": -0.79, "F13": -0.81, "F14": -0.79, "P15": 2.38, "F16": -0.81, "F17": -0.81}, "work_function_eV": {"clean": 5.01, "with_it": 4.95}, "largest_move_of_a_slab_atom_Å": 0.01, "wavenumbers_cm-1": "5i 5 12 24 25 26 38 40 43 46 51 51 72 72 77 176 181 181 204 212 212 215 223 223 329 330 333 343 347 348 358 358 388 388 399 488 489 503 508 640 642 791 794 809 811 816 817 823 827 850 859 859 896 1863", "structure_Å": "Co1 0.00 0.00 4.45; F2 1.80 -2.46 5.36; P3 1.21 -1.65 4.14; F4 0.64 -2.87 3.32; F5 2.55 -1.47 3.33; F6 1.35 0.18 7.29; P7 -0.01 0.02 6.52; F8 -0.84 1.12 7.27; F9 -0.56 -1.24 7.29; F10 -2.80 0.89 3.29; P11 -2.02 -0.23 4.11; F12 -3.04 -0.35 5.31; F13 -2.53 -1.47 3.28; F14 1.24 2.79 5.32; P15 0.84 1.86 4.11; F16 0.02 2.93 3.28; F17 2.19 1.96 3.30; H18 0.00 0.00 2.94"}, "run_times": ["a search for a fragment's poses with the learned potential PET-MAD (130 atoms): 1,207 s on 16 vCPUs (AMD EPYC).", "relaxations with a learned potential, and not DFT (130 atoms): 33 s on one shared H100.", "rev-vdW-DF2 relaxation of a slab, 5 runs (112 to 130 atoms): 90 to 534 s each on 16 vCPUs (AMD EPYC).", "rev-vdW-DF2 single point on a slab, with a search for lower electronic states, 3 runs (112 to 130 atoms): 52 to 1,877 s each on 16 vCPUs (AMD EPYC).", "r²SCAN+rVV10 single point on a slab, with a search for lower electronic states, 2 runs (112 to 130 atoms): 176 to 224 s each on 16 vCPUs (AMD EPYC).", "optB88-vdW single point on a slab, with a search for lower electronic states, 2 runs (112 to 130 atoms): 51 to 76 s each on 16 vCPUs (AMD EPYC).", "RPBE single point on a slab, with a search for lower electronic states, 2 runs (112 to 130 atoms): 48 to 67 s each on 16 vCPUs (AMD EPYC).", "rev-vdW-DF2 force constants of an adsorbate by finite differences in the DFT code, 3 runs (130 atoms): 1,049 to 2,329 s each on 16 vCPUs (AMD EPYC, Intel Xeon)."]}